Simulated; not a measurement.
{"formula": "C7H13ClOPdS", "space_group": "P-1", "property": "effective masses", "method": {"name": "r²SCAN+rVV10 without spin–orbit coupling or phonons, as the bare bands' conductivity masses, averaged over each edge's carriers at 300 K", "program": "The DFT code and BoltzTraP2 26.3.1"}, "notes": ["A carrier's mass is the harmonic mean over directions.", "The distance to the next band is the least at one k-point, among the states within 0.1 eV of the edge.", "A density-of-states mass gives the effective density of states at 300 K, and can lie under the conductivity mass where a band isn't parabolic.", "Values are capped at 50 mₑ. A heavier mass is only rough, and the interpolation's noise can make it far too light.", "Coordinates of k are in the reciprocal axes of the conventional cell.", "The remaining notes are on the crystal's structure and ground state.", "In a crystal of molecules, the gap in r²SCAN+rVV10 was typically 35 to 45% narrower than by G₀W₀ in our tests."], "values": {"electron_mass_mₑ": 6.2, "electron_masses_by_direction_mₑ": {"at 8° from [1−11]": 3.4, "at 19° from a": 8.4, "at 10° from [1−1−1]": 14}, "electron_density_of_states_mass_mₑ": 5.7, "effective_density_of_conduction_states_at_300_K_per_cm3": 3.4e+20, "conduction_bottom_at": "zone-boundary point k = (0, 0.5, 0)", "distance_to_the_next_conduction_band_eV": 0.09, "hole_mass_mₑ": 12, "hole_masses_by_direction_mₑ": {"at 3° from a": 4.8, "at 3° from c": 30, "normal to the ac plane": "over 50"}, "hole_density_of_states_mass_mₑ": 8.8, "effective_density_of_valence_states_at_300_K_per_cm3": 6.6e+20, "valence_top_at": "zone-boundary point k = (0, 0, 0.5)", "distance_to_the_next_valence_band_eV": 0.18}, "structure": {"cell": {"a": 4.901, "b": 8.87, "c": 11.18, "alpha": 69.5, "beta": 90.49, "gamma": 81.31}, "sites": [["Pd", "2i", 0.2582, 0.489, 0.117], ["H", "2i", 0.0084, 0.4732, 0.6524], ["H", "2i", 0.0966, 0.8301, 0.3967], ["H", "2i", 0.1206, -0.0066, 0.8157], ["H", "2i", 0.1371, 0.1268, 0.426], ["H", "2i", 0.1997, 0.1655, 0.8469], ["H", "2i", 0.2304, 0.8773, 0.0497], ["H", "2i", 0.1928, 0.1285, 0.2678], ["H", "2i", 0.2244, 0.2342, 0.6124], ["H", "2i", 0.2485, 0.5467, 0.4527], ["H", "2i", 0.2344, 0.6284, 0.781], ["H", "2i", 0.371, 0.9208, 0.1787], ["H", "2i", 0.3866, 0.7657, 0.8394], ["H", "2i", 0.4172, -0.0056, 0.3998], ["C", "2i", 0.0244, 0.2244, 0.6547], ["C", "2i", 0.0524, 0.1232, 0.7973], ["C", "2i", 0.1286, 0.6062, 0.3615], ["C", "2i", 0.2313, 0.8508, 0.1525], ["C", "2i", 0.2928, 0.1164, 0.3589], ["C", "2i", 0.4142, 0.6864, 0.7834], ["C", "2i", 0.4804, 0.2412, 0.343], ["O", "2i", 0.458, 0.7203, 0.5656], ["S", "2i", 0.3774, 0.6352, 0.2352], ["Cl", "2i", 0.1398, 0.315, 0.0106]], "relaxed_in": "r²SCAN+rVV10", "starting_structure": "a measured one from the Crystallography Open Database"}, "ground_state": {"method": "r²SCAN+rVV10", "program": "dft", "energy_above_hull_meV_per_atom": 133, "magnetic_order": "none"}, "notes_on_the_results": {"notes": ["Holes, whose edge lies at the zone-boundary point k = (0, 0, 0.5): 4.80 mₑ at 3° from a, 30.1 at 3° from c and 240 normal to the ac plane, with a harmonic mean of 12.2. Their density-of-states mass, with all bands and valleys, is 8.82 mₑ. At the edge's own wavevector, the next band lies 0.29 eV lower. Among the states within 0.1 eV of the edge, that vertical distance falls to about 0.18 eV.", "The remaining notes are on the crystal's structure and ground state.", "Its volume ends 5% smaller than in the measured structure from which it began. The calculation leaves out thermal and zero-point expansion."], "on_the_method": {"known_error": "We have no test on crystals of molecules or on bands as narrow as its electrons' and holes', whose masses depend strongly on the functional, and whose real carriers often hop as small polarons."}}, "run_times": {"this_property": ["r²SCAN+rVV10 single point with band energies, 4 runs (48 atoms, 24 k-points): from 13 s (bands at 71 k-points) to 28 s (bands at 320 k-points) on 16 vCPUs, summing to 96 s.", "BoltzTraP2, band interpolation and Boltzmann transport (48 atoms, 5 bands, 328 irreducible k-points): 4 s on 4 vCPUs (AMD EPYC).", "Together these used 26 vCPU-minutes."]}}